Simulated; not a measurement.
{"film": "phosphosilicate glass with one P to eight Si", "gas": "CH₃OH", "bond": "Si–O", "reaction": "Si–O + CH₃OH → Si–OCH₃ + H–O", "method": "Plane-wave PAW DFT in VASP 6.6.1, at Γ, in fixed periodic cells with one molecule and no spin. The learned potential PET-MAD, with D3(BJ), proposed paths from each bond's roomiest sides, chose the bonds that DFT repeats, and chose the optimiser's steps. r²SCAN+rVV10 converged every minimum and saddle on its own forces at 400 eV, and relaxed down both sides of each saddle. Vibrations, and the energies that an outcome or a doubt quotes, are also at those settings. The other energies are single points at those structures, at 600 eV and with harder PAW datasets for most non-metals, in r²SCAN+rVV10, r²SCAN, rev-vdW-DF2 and PBE0-D3(BJ), of which the last three may prefer other structures. The top and the products were also tried as a triplet and with opposed spins, in r²SCAN+rVV10.", "cells": "The film is modelled by 5 periodic cells, with no surface, which were chosen from 12 for a low energy and a wide gap. Each was built from chosen groups, with no dangling bond, by Wooten, Winer and Weaire's bond switching on our own rough springs, at a chosen 2.2 g/cm³, so its chemistry is assumed, and a deposited film has more defects. The learned potential PET-MAD-S 1.6 then relaxed each, with or without a brief anneal, and kept whichever of 50 or more local disturbances lowered it, and r²SCAN+rVV10 relaxed it to zero stress. This record uses 3 of them, with their atoms relaxed again in VASP.", "atoms_in_a_cell": {"Si": 32, "P": 4, "O": 74}, "check_against_measurements": "These reactions missed our check against the literature, which is thin, and covers only H₂O and H₂ at Si–O, Ge–O, Si–Si and Si–N. With zero-point energies, r²SCAN+rVV10's lowest energies of reaction were 0.5 to 1.6 eV under four measured enthalpies, in silica, a sodium silicate and amorphous silicon, with one sign right. That mean error of 1.1 eV, or 530% of their size, misses both our first mark of 35% and the looser 0.3 eV that replaced it. Looking afterwards, we found each measured value between our lowest and typical ones, so these quickly made cells' most strained bonds are probably weaker than those that such measurements see. Only two of three measured orders were right, as H₂ came out harder to free from silicon than from its nitride. Two barriers met their mark of 25% on average, which says little: H₂'s release from silicon was 36% too high, and SiO₂'s typical barrier for H₂O matched a value that a model only extrapolates from the growth of cracks.", "known_errors": "In 14 such reactions of small molecules, all four functionals put the top too low against CCSD(T), by 0.16 to 0.23 eV on average (12 to 18%). So their agreement doesn't bound the error, and a rate may be 10³ to 10⁴ times too high at 25 °C, though tunnelling would raise the true one. Their energies of reaction were 0.03 to 0.05 eV off (4 to 8%). At 26 bonds in films, none of them a sulphide or selenide, our second DFT code agreed in r²SCAN+rVV10 to about 0.01 eV (1 to 2%). So did a 2×2×2 mesh, but for In₂O₃ and silicon's Si–Si, where it was 0.05 to 0.08 eV higher (3 to 13%). The search can miss the molecule's lowest pose near a bond, which leaves a barrier too low. The rest is by the learned potential. In a cell twice as wide, tops moved by 0.05 eV on average (3%) and products by 0.08 eV (13%), mostly down. The choice of random bonds leaves a typical value unsure by about 0.2 eV (11% of a top, and 27% of an energy of reaction), and a lowest value depends on these cells' few most strained bonds. In eight cases of silicon's compounds with no metal, a search with twice the effort moved no lowest or median top or energy of reaction by over 0.07 eV (7% of their mean size).", "definitions": "The molecule H–Y splits across one of the film's bonds M–X, to give M–Y and X–H. Here M is Si, X is O, and Y is the molecule's O. Energies over the free gas include the strain of making room in a cell of fixed volume, which a surface would spare, and which can outweigh the bonds' own energies in a dense film or for a large molecule. The molecule reacts alone, inside the film. A second molecule, a surface, a charge or a radical can lower the barrier greatly. Other reactions, as where H goes to an atom that isn't bonded to M, weren't searched, and may be easier or end lower. These products too may lie lower once they have moved further apart. The top is the path's highest saddle, and the barrier counts from the lowest minimum found before it, which is usually the intact molecule near the bond or bound to M. Its way through the film to that minimum isn't included, and may be the slower step. The potential also proposed other forms of the molecule and of the products near the path's two ends, and the ways between those and the path weren't followed. The energy of reaction is that of the products' lowest form found. Where the film relaxed lower once the gas was taken away, energies count from that. Rates are for one bond, by harmonic transition-state theory, with no tunnelling or back reaction. Only the molecule, M, X and X's own H vibrate, none more softly than 60 cm⁻¹. A prefactor goes with the barrier as given, and so holds the zero-point term. The rate at 1 bar is the rate once there times the chance that a molecule is there, in equilibrium with an ideal gas, and free energies have each gas at 1 bar. The film needn't last at these temperatures.", "search": "The cells have 384 such bonds. The potential searched 24 at random, and 24 more whose tops or products were their cell's lowest in a quicker look at the rest. At the random ones it found a saddle at 24. Those counts aren't DFT's.", "summary_eV": {"the lowest top over the free gas": {"r²SCAN+rVV10": 0.19, "r²SCAN": 0.6, "rev-vdW-DF2": 0.26, "PBE0-D3(BJ)": 0.35}, "the barrier at the bond with the lowest top": {"r²SCAN+rVV10": 0.74, "r²SCAN": 0.76, "rev-vdW-DF2": 0.64, "PBE0-D3(BJ)": 0.8}, "the lowest energy of reaction": {"r²SCAN+rVV10": -0.67, "r²SCAN": -0.32, "rev-vdW-DF2": -0.56, "PBE0-D3(BJ)": -0.62}, "a typical top over the free gas": {"r²SCAN+rVV10": 1.65, "r²SCAN": 2.06, "rev-vdW-DF2": 1.69, "PBE0-D3(BJ)": 1.8, "note": "It's over 3 bonds."}, "a typical barrier": {"r²SCAN+rVV10": 2.17, "r²SCAN": 2.18, "rev-vdW-DF2": 2.05, "PBE0-D3(BJ)": 2.18, "note": "It's over 3 bonds."}, "a typical energy of reaction": {"r²SCAN+rVV10": 0.57, "r²SCAN": 0.99, "rev-vdW-DF2": 0.65, "PBE0-D3(BJ)": 0.74, "note": "It's over 3 bonds."}}, "methods_agree_on": {"the sign of the lowest energy of reaction": true, "the sign of a typical energy of reaction": true, "the order of the bonds' tops": true, "the order of their energies of reaction": false}, "bonds": [{"cell": 1, "atoms_M_and_X": [14, 83], "chosen_for": "being typical", "outcome": "The path has one saddle. The barrier counts from another minimum of the molecule's, which lies 0.45 eV under the path's start.", "over_the_free_gas_and_the_bare_film_eV": {"before the top": {"r²SCAN+rVV10": -0.38, "r²SCAN": 0.05, "rev-vdW-DF2": -0.15, "PBE0-D3(BJ)": -0.21}, "top": {"r²SCAN+rVV10": 1.74, "r²SCAN": 2.16, "rev-vdW-DF2": 1.87, "PBE0-D3(BJ)": 1.85}, "products": {"r²SCAN+rVV10": 0.51, "r²SCAN": 0.94, "rev-vdW-DF2": 0.65, "PBE0-D3(BJ)": 0.67}}, "barrier_eV": {"r²SCAN+rVV10": 2.12, "r²SCAN": 2.11, "rev-vdW-DF2": 2.02, "PBE0-D3(BJ)": 2.07}, "r²SCAN+rVV10": {"zero-point_energies_to_add_eV": {"before the top": 0.11, "top": 0.01, "products": 0.1}, "top's_imaginary_wavenumber_with_the_rest_of_the_film_held_per_cm": 395, "bare_film": {"M's_neighbours_Å": "O 1.61, O 1.62, O 1.63, O 1.64", "X's_neighbours_Å": "Si 1.62, Si 1.63", "angles_at_X_from_M_degrees": [131], "distances_Å": {"M–X": 1.62}, "Bader_charges": {"M": 3.26, "X": -1.62}, "gap_at_Γ_eV": {"r²SCAN+rVV10": 5.77, "PBE0-D3(BJ)": 7.79}}, "before the top": {"distances_Å": {"M–X": 1.62, "M–Y": 3.14, "Y–H": 0.98, "X–H": 3.37}, "Bader_charges": {"M": 3.26, "X": -1.62, "Y": -1.23, "H": 0.66}, "Y's_neighbours_Å": "H 0.98, C 1.42", "gap_at_Γ_eV": {"r²SCAN+rVV10": 4.98, "PBE0-D3(BJ)": 7.01}}, "top": {"distances_Å": {"M–X": 2.04, "M–Y": 1.76, "Y–H": 1.3, "X–H": 1.11}, "Bader_charges": {"M": 3.25, "X": -1.51, "Y": -1.33, "H": 0.64}, "gap_at_Γ_eV": {"r²SCAN+rVV10": 5.3, "PBE0-D3(BJ)": 7.34}}, "products": {"distances_Å": {"M–X": 3.45, "M–Y": 1.61, "Y–H": 1.7, "X–H": 0.98}, "Bader_charges": {"M": 3.25, "X": -1.48, "Y": -1.4, "H": 0.67}, "Y's_neighbours_Å": "C 1.44, Si 1.61", "gap_at_Γ_eV": {"r²SCAN+rVV10": 5.7, "PBE0-D3(BJ)": 7.7}}, "atoms_about_M_at_the_top_Å": "Si(M) 0.00 0.00 0.00; O 0.04 1.14 -1.15; O 0.54 -1.46 -0.59; O 1.31 0.36 0.96; O(Y) -1.66 -0.56 -0.14; H(H) -1.79 0.12 0.96; O(X) -1.12 0.84 1.48; C -2.45 -0.15 -1.25; H -2.37 0.92 -1.39; H -2.14 -0.69 -2.15; Si -1.97 2.25 1.45; O -1.91 2.89 -0.03; O -2.12 -2.66 1.20; H -3.49 -0.38 -1.03; O -2.53 -2.87 -1.35; O -1.22 3.23 2.47; O -3.52 1.88 1.77; P -2.99 -3.18 -0.02", "rates": {"25 °C": {"log10_prefactor_per_s": 14.3, "log10_rate_once_there_per_s": -21.5, "log10_rate_at_1_bar_per_s": -26.1, "its_range_over_the_methods": [-33.2, -26.1], "free_energy_of_reaction_eV": 1.17}, "400 °C": {"log10_prefactor_per_s": 13.5, "log10_rate_once_there_per_s": -2.4, "log10_rate_at_1_bar_per_s": -9.6, "its_range_over_the_methods": [-12.7, -9.6], "free_energy_of_reaction_eV": 1.88}, "900 °C": {"log10_prefactor_per_s": 13.2, "log10_rate_once_there_per_s": 4.1, "log10_rate_at_1_bar_per_s": -3.8, "its_range_over_the_methods": [-5.6, -3.8], "free_energy_of_reaction_eV": 2.79}}}}, {"cell": 1, "atoms_M_and_X": [19, 76], "chosen_for": "being typical", "outcome": "The path has one saddle. The barrier counts from another minimum of the molecule's, which lies 0.10 eV under the path's start. The products' lowest form is 0.22 eV under the path's own end.", "over_the_free_gas_and_the_bare_film_eV": {"before the top": {"r²SCAN+rVV10": -0.64, "r²SCAN": -0.26, "rev-vdW-DF2": -0.52, "PBE0-D3(BJ)": -0.53}, "top": {"r²SCAN+rVV10": 1.69, "r²SCAN": 2.09, "rev-vdW-DF2": 1.77, "PBE0-D3(BJ)": 1.83}, "products": {"r²SCAN+rVV10": 0.64, "r²SCAN": 1.07, "rev-vdW-DF2": 0.78, "PBE0-D3(BJ)": 0.79}}, "barrier_eV": {"r²SCAN+rVV10": 2.32, "r²SCAN": 2.35, "rev-vdW-DF2": 2.29, "PBE0-D3(BJ)": 2.36}, "r²SCAN+rVV10": {"zero-point_energies_to_add_eV": {"before the top": 0.05, "top": 0.0, "products": 0.06}, "top's_imaginary_wavenumber_with_the_rest_of_the_film_held_per_cm": 597, "bare_film": {"M's_neighbours_Å": "O 1.61, O 1.61, O 1.62, O 1.63", "X's_neighbours_Å": "Si 1.61, Si 1.61", "angles_at_X_from_M_degrees": [132], "distances_Å": {"M–X": 1.61}, "Bader_charges": {"M": 3.27, "X": -1.63}, "gap_at_Γ_eV": {"r²SCAN+rVV10": 5.77, "PBE0-D3(BJ)": 7.79}}, "before the top": {"distances_Å": {"M–X": 1.61, "M–Y": 4.26, "Y–H": 0.97, "X–H": 3.75}, "Bader_charges": {"M": 3.27, "X": -1.62, "Y": -1.18, "H": 0.62}, "Y's_neighbours_Å": "H 0.97, C 1.43", "gap_at_Γ_eV": {"r²SCAN+rVV10": 5.0, "PBE0-D3(BJ)": 7.06}}, "top": {"distances_Å": {"M–X": 1.89, "M–Y": 1.8, "Y–H": 1.37, "X–H": 1.1}, "Bader_charges": {"M": 3.26, "X": -1.52, "Y": -1.34, "H": 0.64}, "gap_at_Γ_eV": {"r²SCAN+rVV10": 5.49, "PBE0-D3(BJ)": 7.51}}, "products": {"distances_Å": {"M–X": 2.99, "M–Y": 1.62, "Y–H": 3.24, "X–H": 0.97}, "Bader_charges": {"M": 3.26, "X": -1.5, "Y": -1.39, "H": 0.68}, "Y's_neighbours_Å": "C 1.43, Si 1.62", "gap_at_Γ_eV": {"r²SCAN+rVV10": 5.68, "PBE0-D3(BJ)": 7.71}}, "atoms_about_M_at_the_top_Å": "Si(M) 0.00 0.00 0.00; O 1.51 -0.49 -0.34; O -0.22 0.39 1.58; O -0.78 -1.48 0.03; O(Y) 0.31 1.73 -0.42; O(X) -0.68 0.26 -1.75; H(H) -0.15 1.21 -1.59; O -2.76 0.85 -0.29; C -0.05 2.89 0.32; Si 2.92 -0.08 0.32; Si -2.24 0.81 -1.83; H -1.12 2.89 0.56; H 0.53 2.95 1.25; H 0.19 3.77 -0.27; O -2.08 2.35 -2.31; O -3.14 -0.09 -2.76; O 2.30 3.55 -1.36; O 0.06 3.99 -2.60", "rates": {"25 °C": {"log10_prefactor_per_s": 12.5, "log10_rate_once_there_per_s": -26.8, "log10_rate_at_1_bar_per_s": -26.8, "its_range_over_the_methods": [-32.1, -26.8], "free_energy_of_reaction_eV": 1.24}, "400 °C": {"log10_prefactor_per_s": 11.8, "log10_rate_once_there_per_s": -5.6, "log10_rate_at_1_bar_per_s": -9.3, "its_range_over_the_methods": [-12.4, -9.3], "free_energy_of_reaction_eV": 1.93}, "900 °C": {"log10_prefactor_per_s": 11.5, "log10_rate_once_there_per_s": 1.5, "log10_rate_at_1_bar_per_s": -3.7, "its_range_over_the_methods": [-5.5, -3.7], "free_energy_of_reaction_eV": 2.78}}}}, {"cell": 1, "atoms_M_and_X": [30, 62], "chosen_for": "being typical", "outcome": "The path has one saddle. The products' lowest form is 0.13 eV under the path's own end.", "over_the_free_gas_and_the_bare_film_eV": {"before the top": {"r²SCAN+rVV10": -0.53, "r²SCAN": -0.15, "rev-vdW-DF2": -0.42, "PBE0-D3(BJ)": -0.41}, "top": {"r²SCAN+rVV10": 1.53, "r²SCAN": 1.93, "rev-vdW-DF2": 1.43, "PBE0-D3(BJ)": 1.71}, "products": {"r²SCAN+rVV10": 0.56, "r²SCAN": 0.97, "rev-vdW-DF2": 0.52, "PBE0-D3(BJ)": 0.76}}, "barrier_eV": {"r²SCAN+rVV10": 2.06, "r²SCAN": 2.09, "rev-vdW-DF2": 1.85, "PBE0-D3(BJ)": 2.12}, "r²SCAN+rVV10": {"zero-point_energies_to_add_eV": {"before the top": 0.05, "top": 0.01, "products": 0.07}, "top's_imaginary_wavenumber_with_the_rest_of_the_film_held_per_cm": 126, "bare_film": {"M's_neighbours_Å": "O 1.61, O 1.62, O 1.62, O 1.62", "X's_neighbours_Å": "Si 1.61, Si 1.61", "angles_at_X_from_M_degrees": [162], "distances_Å": {"M–X": 1.61}, "Bader_charges": {"M": 3.28, "X": -1.64}, "gap_at_Γ_eV": {"r²SCAN+rVV10": 5.77, "PBE0-D3(BJ)": 7.79}}, "before the top": {"distances_Å": {"M–X": 1.62, "M–Y": 2.92, "Y–H": 0.97, "X–H": 3.08}, "Bader_charges": {"M": 3.28, "X": -1.64, "Y": -1.18, "H": 0.62}, "Y's_neighbours_Å": "H 0.97, C 1.42", "gap_at_Γ_eV": {"r²SCAN+rVV10": 5.09, "PBE0-D3(BJ)": 7.15}}, "top": {"distances_Å": {"M–X": 2.08, "M–Y": 1.75, "Y–H": 1.49, "X–H": 1.04}, "Bader_charges": {"M": 3.26, "X": -1.5, "Y": -1.36, "H": 0.65}, "gap_at_Γ_eV": {"r²SCAN+rVV10": 5.64, "PBE0-D3(BJ)": 7.65}}, "products": {"distances_Å": {"M–X": 3.18, "M–Y": 1.62, "Y–H": 2.91, "X–H": 0.97}, "Bader_charges": {"M": 3.26, "X": -1.46, "Y": -1.38, "H": 0.66}, "Y's_neighbours_Å": "C 1.44, Si 1.62", "gap_at_Γ_eV": {"r²SCAN+rVV10": 5.52, "PBE0-D3(BJ)": 7.55}}, "atoms_about_M_at_the_top_Å": "Si(M) 0.00 0.00 0.00; O 0.88 -1.09 0.85; O -1.43 -0.58 -0.56; O 0.84 0.03 -1.45; O(Y) -0.74 0.74 1.40; H(H) 0.50 1.55 1.29; O(X) 0.93 1.82 0.38; C -1.39 -0.01 2.42; H -2.08 -0.75 2.00; H -0.65 -0.53 3.04; Si 0.69 3.47 0.50; O 2.45 0.01 2.72; H -1.95 0.69 3.04; O -0.74 3.72 1.18; O 0.72 4.24 -0.89; O 1.85 3.97 1.48", "rates": {"25 °C": {"log10_prefactor_per_s": 12.1, "log10_rate_once_there_per_s": -22.7, "log10_rate_at_1_bar_per_s": -22.9, "its_range_over_the_methods": [-29.3, -20.7], "free_energy_of_reaction_eV": 1.16}, "400 °C": {"log10_prefactor_per_s": 11.6, "log10_rate_once_there_per_s": -3.8, "log10_rate_at_1_bar_per_s": -7.8, "its_range_over_the_methods": [-10.9, -7.1], "free_energy_of_reaction_eV": 1.83}, "900 °C": {"log10_prefactor_per_s": 11.4, "log10_rate_once_there_per_s": 2.5, "log10_rate_at_1_bar_per_s": -2.7, "its_range_over_the_methods": [-4.4, -2.2], "free_energy_of_reaction_eV": 2.67}}}}, {"cell": 2, "atoms_M_and_X": [1, 74], "chosen_for": "a low top and low products", "outcome": "The path has one saddle. The barrier counts from another minimum of the molecule's, which lies 0.21 eV under the path's start.", "over_the_free_gas_and_the_bare_film_eV": {"before the top": {"r²SCAN+rVV10": -0.5, "r²SCAN": -0.13, "rev-vdW-DF2": -0.38, "PBE0-D3(BJ)": -0.42}, "top": {"r²SCAN+rVV10": 0.21, "r²SCAN": 0.58, "rev-vdW-DF2": 0.28, "PBE0-D3(BJ)": 0.3}, "products": {"r²SCAN+rVV10": -0.67, "r²SCAN": -0.32, "rev-vdW-DF2": -0.56, "PBE0-D3(BJ)": -0.62}}, "barrier_eV": {"r²SCAN+rVV10": 0.71, "r²SCAN": 0.71, "rev-vdW-DF2": 0.66, "PBE0-D3(BJ)": 0.72}, "r²SCAN+rVV10": {"zero-point_energies_to_add_eV": {"before the top": 0.05, "top": -0.03, "products": 0.08}, "top's_imaginary_wavenumber_with_the_rest_of_the_film_held_per_cm": 762, "bare_film": {"M's_neighbours_Å": "O 1.62, O 1.62, O 1.63, O 1.63", "X's_neighbours_Å": "Si 1.63, Si 1.63", "angles_at_X_from_M_degrees": [126], "distances_Å": {"M–X": 1.63}, "Bader_charges": {"M": 3.26, "X": -1.63}, "gap_at_Γ_eV": {"r²SCAN+rVV10": 5.94, "PBE0-D3(BJ)": 7.93}}, "before the top": {"distances_Å": {"M–X": 1.64, "M–Y": 5.19, "Y–H": 0.97, "X–H": 5.42}, "Bader_charges": {"M": 3.26, "X": -1.63, "Y": -1.17, "H": 0.61}, "Y's_neighbours_Å": "H 0.97, C 1.42", "gap_at_Γ_eV": {"r²SCAN+rVV10": 4.7, "PBE0-D3(BJ)": 6.71}}, "top": {"distances_Å": {"M–X": 2.0, "M–Y": 1.75, "Y–H": 1.18, "X–H": 1.23}, "Bader_charges": {"M": 3.26, "X": -1.55, "Y": -1.32, "H": 0.65}, "gap_at_Γ_eV": {"r²SCAN+rVV10": 5.73, "PBE0-D3(BJ)": 7.72}}, "products": {"distances_Å": {"M–X": 3.26, "M–Y": 1.63, "Y–H": 1.76, "X–H": 0.98}, "Bader_charges": {"M": 3.26, "X": -1.48, "Y": -1.39, "H": 0.67}, "Y's_neighbours_Å": "C 1.45, Si 1.63", "gap_at_Γ_eV": {"r²SCAN+rVV10": 5.95, "PBE0-D3(BJ)": 7.95}}, "atoms_about_M_at_the_top_Å": "Si(M) 0.00 0.00 0.00; O -0.20 -0.73 1.44; O -0.20 1.62 -0.01; O -1.47 -0.42 -0.70; O(Y) 0.91 -0.99 -1.12; O(X) 1.95 0.36 0.24; H(H) 1.86 -0.53 -0.60; C 0.70 -2.43 -1.21; Si 0.55 2.81 -0.77; P -2.17 -0.16 -2.05; H 0.91 -2.87 -0.24; H -0.34 -2.61 -1.49; Si 2.77 0.44 1.63; O 1.39 2.22 -2.03; O 1.72 0.36 2.85; H 1.38 -2.81 -1.97; O 3.82 -0.79 1.67; O 0.67 -1.37 -4.06; O 3.59 1.80 1.78", "rates": {"25 °C": {"log10_prefactor_per_s": 13.1, "log10_rate_once_there_per_s": 1.1, "log10_rate_at_1_bar_per_s": 0.4, "its_range_over_the_methods": [-5.6, 0.4], "free_energy_of_reaction_eV": -0.07}, "400 °C": {"log10_prefactor_per_s": 12.2, "log10_rate_once_there_per_s": 6.9, "log10_rate_at_1_bar_per_s": 2.3, "its_range_over_the_methods": [-0.4, 2.3], "free_energy_of_reaction_eV": 0.6}, "900 °C": {"log10_prefactor_per_s": 11.9, "log10_rate_once_there_per_s": 8.9, "log10_rate_at_1_bar_per_s": 3.2, "its_range_over_the_methods": [1.7, 3.2], "free_energy_of_reaction_eV": 1.44}}}}, {"cell": 3, "atoms_M_and_X": [21, 93], "chosen_for": "a low top", "outcome": "The path has one saddle. With the rest of the film held, the reacting atoms have no unstable vibration at the top, so their softest stands in for it, and any rate is rougher.", "over_the_free_gas_and_the_bare_film_eV": {"before the top": {"r²SCAN+rVV10": -0.55, "r²SCAN": -0.15, "rev-vdW-DF2": -0.38, "PBE0-D3(BJ)": -0.46}, "top": {"r²SCAN+rVV10": 0.19, "r²SCAN": 0.6, "rev-vdW-DF2": 0.26, "PBE0-D3(BJ)": 0.35}, "products": {"r²SCAN+rVV10": -0.43, "r²SCAN": -0.03, "rev-vdW-DF2": -0.3, "PBE0-D3(BJ)": -0.31}}, "barrier_eV": {"r²SCAN+rVV10": 0.74, "r²SCAN": 0.76, "rev-vdW-DF2": 0.64, "PBE0-D3(BJ)": 0.8}, "r²SCAN+rVV10": {"zero-point_energies_to_add_eV": {"before the top": 0.12, "top": 0.07, "products": 0.08}, "bare_film": {"M's_neighbours_Å": "O 1.60, O 1.61, O 1.62, O 1.63", "X's_neighbours_Å": "P 1.55, Si 1.63", "angles_at_X_from_M_degrees": [155], "distances_Å": {"M–X": 1.63}, "Bader_charges": {"M": 3.27, "X": -1.6}, "gap_at_Γ_eV": {"r²SCAN+rVV10": 5.85, "PBE0-D3(BJ)": 7.85}}, "before the top": {"distances_Å": {"M–X": 1.72, "M–Y": 2.01, "Y–H": 0.99, "X–H": 2.33}, "Bader_charges": {"M": 3.27, "X": -1.58, "Y": -1.27, "H": 0.66}, "Y's_neighbours_Å": "H 0.99, C 1.47, Si 2.01", "gap_at_Γ_eV": {"r²SCAN+rVV10": 5.83, "PBE0-D3(BJ)": 7.87}}, "top": {"distances_Å": {"M–X": 2.53, "M–Y": 1.74, "Y–H": 1.01, "X–H": 1.69}, "Bader_charges": {"M": 3.25, "X": -1.5, "Y": -1.36, "H": 0.7}, "gap_at_Γ_eV": {"r²SCAN+rVV10": 5.25, "PBE0-D3(BJ)": 7.25}}, "products": {"distances_Å": {"M–X": 3.09, "M–Y": 1.64, "Y–H": 1.47, "X–H": 1.02}, "Bader_charges": {"M": 3.25, "X": -1.46, "Y": -1.38, "H": 0.68}, "Y's_neighbours_Å": "C 1.46, Si 1.64", "gap_at_Γ_eV": {"r²SCAN+rVV10": 5.88, "PBE0-D3(BJ)": 7.89}}, "atoms_about_M_at_the_top_Å": "Si(M) 0.00 0.00 0.00; O 1.46 -0.64 0.06; O -1.03 -0.90 -0.86; O -0.70 0.13 1.46; O(Y) 0.26 1.71 -0.21; H(H) 0.59 1.82 -1.16; O(X) 0.42 0.68 -2.40; C -0.74 2.76 0.11; Si -2.27 -0.08 1.82; Si -2.17 -1.97 -0.38; H -1.69 2.49 -0.36; H -0.83 2.78 1.20; P -0.22 1.78 -3.20; H -0.34 3.67 -0.32; O -1.82 1.67 -3.14; O 0.16 3.16 -2.80; O 0.01 1.49 -4.73", "rates": {"25 °C": {"log10_prefactor_per_s": 13.5, "log10_rate_once_there_per_s": 1.1, "log10_rate_at_1_bar_per_s": -1.1, "its_range_over_the_methods": [-8.1, -1.1], "free_energy_of_reaction_eV": 0.2}, "400 °C": {"log10_prefactor_per_s": 13.2, "log10_rate_once_there_per_s": 7.7, "log10_rate_at_1_bar_per_s": 1.3, "its_range_over_the_methods": [-1.8, 1.3], "free_energy_of_reaction_eV": 0.93}, "900 °C": {"log10_prefactor_per_s": 13.1, "log10_rate_once_there_per_s": 10.0, "log10_rate_at_1_bar_per_s": 2.3, "its_range_over_the_methods": [0.5, 2.3], "free_energy_of_reaction_eV": 1.85}}}}], "run_times": ["r²SCAN+rVV10 relaxation of the film alone, in VASP, 3 runs (110 atoms): 235 to 274 s each on 16 vCPUs (Intel Xeon).", "a search for the reaction's paths with the learned potential PET-MAD and D3(BJ), 3 runs (116 atoms): 4,205 to 4,639 s each on 8 vCPUs (AMD EPYC).", "r²SCAN+rVV10 search for the saddle and its two sides, in VASP, with the learned potential PET-MAD choosing the steps, 5 runs (116 atoms): 1,934 to 3,782 s each on 16 vCPUs (AMD EPYC, Intel Xeon).", "r²SCAN+rVV10 relaxation of the products, in VASP, with the learned potential PET-MAD choosing the steps, 5 runs (116 atoms): 241 to 379 s each on 16 vCPUs (AMD EPYC, Intel Xeon).", "single points in r²SCAN+rVV10, then rev-vdW-DF2, then r²SCAN, then PBE0-D3(BJ), in VASP, 19 runs (6 to 116 atoms): 226 to 2,266 s each on 16 vCPUs (AMD EPYC, Intel Xeon).", "r²SCAN+rVV10 vibrations of the reacting atoms, by finite differences, in VASP, 20 runs (110 to 116 atoms): 645 to 6,024 s each on 16 vCPUs (AMD EPYC, Intel Xeon).", "r²SCAN+rVV10 single points with no spin, opposed spins and as a triplet, in VASP, 10 runs (116 atoms): 835 to 4,855 s each on 16 vCPUs (AMD EPYC, Intel Xeon).", "r²SCAN+rVV10 relaxation of the film once the gas is taken out, in VASP, with the learned potential PET-MAD choosing the steps, 5 runs (110 atoms): 204 to 576 s each on 16 vCPUs (AMD EPYC).", "r²SCAN+rVV10 relaxation and vibrations of the free gas, in VASP (6 atoms): 964 s on 16 vCPUs (AMD EPYC)."]}